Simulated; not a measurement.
{"formula": "CsLaZn2Br8", "space_group": "R-3", "property": "Bader charges", "method": {"name": "r²SCAN+rVV10, with Bader's analysis of the density", "program": "our DFT code", "known_error": "In our tests on over 100 crystals, our DFT code's and VASP's mean charges of an element differed by 0.01 e in the median, and by about 0.3 e at most, in perchlorates, where our DFT code's match a calculation with all the electrons."}, "notes": ["A Bader charge is not an oxidation state: in a salt it's usually smaller, and in an alloy it also counts how the atoms share the space.", "Our own script averages the atoms' charges, and gives any maximum of the density on a bond between two like atoms of a non-metal or metalloid to those atoms.", "The remaining notes are on the crystal's structure and ground state.", "The gap of a halide in r²SCAN+rVV10 is typically 25 to 35% too narrow, by our tests."], "values": {"mean_charges_e": {"Cs": 0.87, "La": 2.04, "Zn": 1.03, "Br": -0.62}, "mean_basin_volumes_Å3": {"Cs": 39.7, "La": 21.9, "Zn": 13.8, "Br": 38.4}}, "structure": {"cell": {"a": 6.827, "c": 29.457}, "sites": [["Cs", "3a", 0, 0, 0], ["La", "3b", 0, 0, 0.5], ["Zn", "6c", 0, 0, 0.2555], ["Br", "6c", 0, 0, 0.3342], ["Br", "18f", 0.0098, 0.3571, 0.5579]], "relaxed_in": "r²SCAN+rVV10", "starting_structure": "a calculated one from the Alexandria database"}, "ground_state": {"method": "r²SCAN+rVV10", "program": "our DFT code", "energy_above_hull_meV_per_atom": 49, "magnetic_order": "none"}, "run_times": {"this_property": ["Our DFT code, r²SCAN+rVV10 single point with Bader charges (12 atoms, 108 k-points): 13 s on 16 vCPUs (Intel Xeon)."]}}